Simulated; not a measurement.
{"formula": "TiO2", "space_group": "I4_1/amd", "property": "point defect", "of": {"defect": "Be on Ti's site"}, "method": {"name": "DD-RSH-CAM supercell at one k-point, with the atoms relaxed from where r²SCAN left them after a search in PBEsol, and corrected for its size, with r²SCAN's changes of energy in a larger supercell of 144 atoms", "program": "VASP 6.6.1, with our DFT code for the band gap and the permittivities, and pydefect 0.10.1 for the correction", "known_error": "This sort of defect wasn't checked systematically, but donors' levels deeper than 0.1 eV were 0.4 eV from measured ones on average, and anion vacancies' 0.2 eV; those tests had no larger supercell and no relaxation in the hybrid. This method failed a later check on impurities of many sorts, though it would have passed without the cases in Ge. It missed 6 of 24 measured levels, and we allowed at most a fifth. With each missed one put at a band edge, it was off by 19% of the gap on average, and a guess of mid-gap by 28%. That leaves out 82 more, which it hadn't settled or hadn't been run for. Of the 17 in hosts other than Ge it missed 3, and was off by 14%, against that guess's 25%."}, "notes": ["Charges from +4 to −2 were calculated, in a supercell of 72 atoms whose images lie 9.6 Å apart. There, at one mean-value k-point, away from Γ, VASP relaxed 31 defect structures with PBEsol, and then, with r²SCAN, the best at each charge that the defect held. A relaxation stops, often at its first step in the second functional, once it is predicted to gain under 4 meV more in the first or 8 meV in the second, and that gain is counted. One that runs out of steps may have up to 50 meV left. The size correction (after Kumagai and Oba) uses a static permittivity of 27 to 57 by axis.", "The remaining notes are on the crystal's structure and ground state.", "The gap in r²SCAN is typically 20 to 30% too narrow, by our tests."], "caution": "Some of these results are doubtful; see the notes after them.", "values": {"stable_charges": null, "transition_levels": null}, "structure": {"origin_choice": 2, "cell": {"a": 3.778, "c": 9.583}, "sites": [["Ti", "4a", 0, 0.75, 0.125], ["O", "8e", 0, 0.25, 0.0823]], "relaxed_in": "r²SCAN", "starting_structure": "a measured one from the Crystallography Open Database"}, "ground_state": {"method": "r²SCAN", "program": "our DFT code", "energy_above_hull_meV_per_atom": 0, "magnetic_order": "none"}, "notes_on_the_results": {"notes": ["VASP then relaxed the perfect cell and eight of the defect's structures in DD-RSH-CAM, on the same lattice. The perfect cell's atoms moved by up to 0.02 Å, which gained 0.13 eV, and the defect's structures were given the same moves beforehand. The valence-band top is the perfect cell's highest level, moved by r²SCAN's step from its k-point to the true top. The gap of 4.64 eV is DD-RSH-CAM's by our DFT code on r²SCAN's structure, plus the 0.07 eV by which relaxing widened it at the cell's k-point. DD-RSH-CAM's share of exact exchange falls from 100% at short range to 17% at long range, which is the inverse of the crystal's electronic permittivity, and is half way between at 0.3 Å. Where a band edge is made of d levels whose shell isn't full, DD-RSH-CAM's gap can be far too wide: by 1 to 3 eV in the monoxides from MnO to NiO (Liu et al., 2020, J. Phys.: Condens. Matter 32, 015502). In our tests it is 0.7 eV too wide in TiO₂, whose shell is empty, and in LiCoO₂, whose cobalt has no moment, it is 6.5 eV where HSE06 gives 4.2.", "With r²SCAN, VASP also relaxed the states that are stable or nearly so in a larger supercell, of 144 atoms whose images lie 12.2 Å apart, and corrected them likewise. That changed their energies by +0.19 eV at +3, +0.02 eV at +2, +0.06 eV at +1, −0.05 eV at 0, −0.14 eV at −1 and +0.05 eV at −2. DD-RSH-CAM wasn't run in that cell, and its energies at those charges are given the same changes. A still larger cell might move a level by up to as much again, either way.", "Its levels in DD-RSH-CAM aren't settled, since not every run finished soundly.", "Counting from the valence-band top, the study from r²SCAN's energies, in HSE06's gap of 3.6 eV, has (+3/+2) at 0.73 eV; (+2/+1) at 1.02 eV; (+1/−2) at 1.47 eV. That puts (+3/+2) 2.91 eV, (+2/+1) 2.61 eV and (+1/−2) 2.17 eV below HSE06's conduction-band bottom.", "These further numbers aren't settled. By DD-RSH-CAM's own states, at +3, +2, +1, 0, −1 and −2, (+3/+1) lies 1.61 eV above the valence-band top, the metastable (−1/−2) lies 1.61 eV above the valence-band top and (+1/−2) lies 2.28 eV above the valence-band top.", "The functionals r²SCAN and HSE06 agree that this defect can turn positive (a donor level) or negative (an acceptor level), and that it is stable at a charge of +3, +2, +1 and −2. A level counts here however deep it is, and needn't dope the crystal. Further charges may be stable in each. The defect has no settled list of charges in DD-RSH-CAM. Of the levels that can be compared, (+1/−2) differs most: r²SCAN and HSE06 put it 40% and 46% of the way up their gaps, and differ by 6% of the gap. Levels that aren't settled in DD-RSH-CAM are left out of this comparison, and the functionals may differ more on those. These results aren't independent: each hybrid starts from r²SCAN's structures and spins and tries no other charge, and r²SCAN takes HSE06's band edges."]}, "run_times": {"this_property": ["Our DFT code, r²SCAN DFPT permittivity and Born charges with their ground state (6 atoms, 200 k-points, further k-points of its own for the field's response): 10 s on 4 vCPUs (AMD EPYC).", "Our DFT code, RPA@r²SCAN dielectric matrix at one q-point with its ground state (6 atoms, 9 k-points, 614 empty bands, 150 eV screening cutoff): 5 s on 4 vCPUs (AMD EPYC).", "Our DFT code, DD-RSH-CAM single point (6 atoms, 147 k-points): 11 s on 16 vCPUs (AMD EPYC).", "Our DFT code, DD-RSH-CAM's screened stand-in single point with band energies (6 atoms, 147 k-points, bands at 5 k-points): 33 s on 16 vCPUs (AMD EPYC).", "Our DFT code, r²SCAN single point (6 atoms, 147 k-points): 3 s on 4 vCPUs (AMD EPYC).", "Our DFT code, HSE06 single point with band energies (6 atoms, 147 k-points, bands at 5 k-points): 23 s on 16 vCPUs (AMD EPYC).", "Our DFT code, r²SCAN single point with band energies (6 atoms, 243 k-points, bands at 4 k-points): 7 s on 4 vCPUs (AMD EPYC).", "Our DFT code, r²SCAN DFPT Γ-point phonons, permittivity and Born charges with their ground state (6 atoms, 200 k-points, further k-points of its own for the field's response): 23 s on 4 vCPUs (Intel Xeon).", "pydefect, finite-size charge corrections, 56 runs: 2 to 4 s each on 4 vCPUs, summing to 2.4 min.", "Its runs, timed or not, include those on the perfect crystal, and the semilocal search for the defect's structures."]}}